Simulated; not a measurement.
{"formula": "RbK2AgO2", "space_group": "Pnnm", "property": "refractive index and optical absorption", "method": {"name": "r²SCAN by independent particles, moved to HSE06's gap, without excitons, local fields, phonons or spin–orbit coupling", "program": "dft", "known_error": "In our tests on 54 crystals with direct gaps over 1.2 eV, it missed the refractive index measured below the gap by 3% on average, while Abbe numbers were about a quarter too high, and absorption near the edge was often only half the measured."}, "notes": ["The onsets share the error of HSE06's gap. In our tests on 80 compounds of Cu or Ag, HSE06 missed the measured gap by 0.35 eV on average, and was usually too narrow.", "The remaining notes are on the crystal's structure and ground state.", "r²SCAN puts Cu's and Ag's filled d levels too high, so such a compound's gap is typically 0.8 to 1.5 eV too narrow, and can close."], "structure": {"cell": {"a": 5.861, "b": 11.004, "c": 4.338}, "sites": [["Rb", "2a", 0, 0, 0], ["K", "4g", 0.3908, 0.2408, 0], ["Ag", "2c", 0, 0.5, 0], ["O", "4g", 0.2448, 0.629, 0]], "relaxed_in": "r²SCAN", "starting_structure": "a calculated one, made by putting other elements into a structure from the Materials Project or the Crystallography Open Database and relaxing it with the learned potential PET-OMat"}, "values": {"refractive_index_at_long_wavelengths": 1.8, "electronic_permittivity": 3.25, "refractive_index_at_589_nm": 1.87, "refractive_index_at_589_nm_by_polarisation": {"along a": 1.88, "along b": 1.9, "along c": 1.82}, "birefringence_at_long_wavelengths": 0.063, "birefringence_at_589_nm": 0.075, "abbe_number": 15, "onset_of_direct_absorption_at_1_per_μm_eV": 3.53, "onset_above_band_gap_eV": 0.52, "onset_of_direct_absorption_at_10_per_μm_eV": 4.23, "direct_absorption_at_589_nm_per_μm": 0, "efficiency_of_an_ideal_solar_cell_0.5_μm_thick_by_direct_absorption_percent": 1.1}, "ground_state": {"method": "r²SCAN", "program": "dft", "energy_above_hull_meV_per_atom": 5, "magnetic_order": "none"}, "notes_on_the_results": {"notes": ["Every transition is moved up by 0.96 eV, which makes the least direct gap 3.13 eV, as in HSE06. The band gap in HSE06 is 3.01 eV, and without phonons nothing is absorbed between the two.", "The transition across r²SCAN's least direct gap, at Γ, is forbidden or nearly so: its Kane energy 2|p|²/m is under 0.01 eV. The first transition at that point whose mean Kane energy is 1 eV or more lies 0.99 eV higher.", "Direct absorption that is under 1 per μm, but can still matter in a thick piece, begins at the least direct gap of 3.13 eV.", "Some polarisation reaches 1 per μm at 3.50 eV, and at 3.62 eV all of them do, a spread of 0.12 eV. By axis, it is first reached at 3.55 eV along a, 3.50 eV along b and 3.62 eV along c.", "Up to 10 eV, the mean ε₂, smoothed by 0.1 eV, has peaks of 4.4 at 5.0 eV, 3.6 at 6.2 eV and 2.5 at 7.2 eV.", "Sunlight (AM1.5G) offers 1.8 mA/cm² above the band gap of 3.01 eV, of which a film 500 nm thick on a mirror, with no reflection at its front, absorbs 0.4 by direct transitions. With only the radiative loss of a perfect absorber with that gap, a film's efficiency would be 1.1%."]}, "run_times": {"this_property": ["HSE06 single point with band energies (12 atoms, 32 k-points, bands at 5 k-points): 17 s on 16 vCPUs (Intel Xeon).", "r²SCAN single point with independent-particle optics (12 atoms, 60 k-points, 30-point k-mesh for the optics, 111 bands, k·p interpolation between the k-points): 35 s on 4 vCPUs (Intel Xeon).", "r²SCAN single point with independent-particle optics (12 atoms, 60 k-points, 1 k-point for the optics, 21 empty bands): 13 s on 4 vCPUs (Intel Xeon).", "Together these used 7.7 vCPU-minutes."]}}